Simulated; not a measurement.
{"material": "amorphous Al₆₄Y₃₆ oxide", "nominal_atomic_percent": {"Al": 25.6, "O": 60.0, "Y": 14.4}, "how_its_cells_were_made": "The learned potential PET-MAD-S 1.6 cooled 6 melts of about 100 atoms (starting temperature 3400 to 4100 K) at 76 to 91 K/ps, with its pressure corrected to DFT's, to 45% of their starting temperature, and then to 300 K in a few ps. VASP, in r²SCAN+rVV10 without spin, then relaxed each glass's atoms and volume at 0 K. Springs kept the hot anions from pairing. So fast a quench leaves more disorder than a real glass has, and the composition may really crystallise or unmix.", "cells": 6, "density": {"method": "The volume that VASP's r²SCAN+rVV10 gave after the learned potential's quench.", "known_error": "It was 4% from the measured density (root mean square) in 45 oxide glasses and dense films.", "g_per_cm3": 3.96}, "thermal_conductivity": {"method": "Calculated by the harmonic theory of Allen and Feldman, in r²SCAN+rVV10 without spin, by our plane-wave PAW DFT code. That relaxed each cell's atoms again at its volume, to 0.003 eV/Å, and found its force constants by perturbation theory, at 500 eV and Γ. They were interpolated to 4×4×4 wavevectors, with the long-ranged forces of the Born charges. A mode's diffusivity sums its couplings to the others by the heat flux, and we gave that sum's delta function a Gaussian's standard deviation of 1.3 meV, which is four spacings of the lower half of the modes. The modes have Bose–Einstein statistics, and the structure is frozen at every temperature. Anharmonicity, the long free paths of sound waves, any electrons' heat and a film's interfaces are left out.", "known_error": "It usually reads low, and it failed its check on films. For about 55 bulk oxide glasses at room temperature, it gave a median 0.8 of the measured value, and 0.65 to 1.1 for eight in ten. About a quarter of those were measured as diffusivities, which we multiplied by our own heat capacities. For 19 oxide and nitride films the median was 0.8 too, but that range was 0.5 to 1.6, and it predicted the changes between one laboratory's films no better than assuming none. In–Zn and In–Ga–Zn oxides read 0.45 to 0.75, and no oxide of Hf or Zr could be checked. Other temperatures are nearly unchecked, and the cold values can be much lower still, as Si₃N₄'s was at 100 K.", "numerical_tests": "In tests on three to fourteen oxide cells each, other k-points, a higher cutoff or HSE06 moved the value at 300 K by under 2%. Twice the atoms moved Al₂O₃'s by 2%, and SiO₂'s by −1 ± 8%. VASP's force constants, with our own sum, agreed within 3% in two cells.", "cautions": ["Some of these results are doubtful; see the notes after them."], "at_300_k_w_per_m_k": 1.03, "its_standard_error_over_the_cells": 0.01, "by_cell_at_300_k_w_per_m_k": {"1": 1.05, "2": 1.03, "3": 0.998, "4": 0.994, "5": 1.01, "6": 1.07}, "thermal_diffusivity_at_300_k_mm2_per_s": 0.435, "by_temperature_w_per_m_k": {"100 K": 0.461, "150 K": 0.672, "200 K": 0.829, "250 K": 0.943, "300 K": 1.03, "400 K": 1.13, "500 K": 1.19, "600 K": 1.23}, "notes_on_the_results": {"cautions": ["In cell 2, some interpolated modes away from Γ are imaginary, and are left out."]}}, "minimum_thermal_conductivity": {"method": "Cahill and Pohl's formula, for comparison, with the speeds of sound from Voigt's averages of VASP's r²SCAN+rVV10 elastic constants. For those a learned potential proposed how the ions follow a strain.", "known_error": "For about 75 oxides and nitrides, the value at 300 K was a median 1.0 times the measured one, and 0.7 to 1.6 for eight in ten. Such cells' Young's moduli average about a fifth under the measured ones, so the speeds are probably a tenth low.", "longitudinal_and_transverse_speeds_km_per_s": [6.49, 3.43], "at_300_k_w_per_m_k": 1.2, "at_high_temperature_w_per_m_k": 1.4}, "thermodynamics": {"method": "Our harmonic sums over the same r²SCAN+rVV10 modes of our DFT code, at constant volume.", "known_error": "They weren't checked against measurements. They leave out anharmonicity, expansion, the glass transition and the configurational entropy.", "heat_capacity_j_per_g_k": {"100 K": 0.21, "150 K": 0.339, "200 K": 0.446, "250 K": 0.531, "300 K": 0.595, "400 K": 0.682, "500 K": 0.734, "600 K": 0.766}, "vibrational_entropy_at_300_k_j_per_k_and_mole_of_atoms": 16.4, "zero_point_energy_mev_per_atom": 79.7}, "vibrations": {"method": "Our sums over the same harmonic r²SCAN+rVV10 modes and Allen–Feldman diffusivities of our DFT code, with the cells pooled. A participation ratio is 1 where all atoms share a mode's energy equally.", "known_error": "They weren't checked against measurements. In four cells of various glasses, VASP's wavenumbers agreed within about 5 cm⁻¹ (root mean square). So small a cell describes the lowest band poorly, and overstates a localised mode's participation ratio.", "columns": ["per cent of the modes", "their mean diffusivity in mm²/s", "per cent of the conductivity at 300 K", "their mean participation ratio at Γ", "per cent of the infrared intensity at Γ, by the Born charges of every cell"], "by_wavenumber_per_cm": {"0 to 100": [5.2, 0.819, 13.8, 0.21, 1.1], "100 to 200": [15.1, 0.541, 25.8, 0.33, 4.9], "200 to 300": [15.6, 0.447, 20.4, 0.46, 9.0], "300 to 400": [14.7, 0.405, 15.6, 0.47, 12.2], "400 to 500": [12.8, 0.357, 10.4, 0.41, 15.2], "500 to 600": [10.1, 0.309, 6.0, 0.34, 14.6], "600 to 700": [9.3, 0.264, 3.8, 0.29, 16.8], "700 to 800": [9.0, 0.23, 2.6, 0.24, 14.2], "800 to 900": [6.2, 0.239, 1.4, 0.16, 9.4], "900 to 1000": [1.7, 0.136, 0.2, 0.06, 2.1], "1000 to 1100": [0.2, 0.031, 0.0, 0.02, 0.5]}}, "dielectric_response": {"method": "Perturbation theory in r²SCAN+rVV10 by our DFT code, on a shifted 2×2×2 mesh, with the ions' part from the harmonic modes at Γ. One soft mode can dominate that part in a cell, so these are medians over every cell.", "known_error": "These weren't themselves checked against measurements. In 356 oxide cells both constants were a median 2% above those of a method in VASP, whose static constant erred by about 25% against measured oxides. That one was 1.6 to 1.8 times too high for five of nine films with much La or Zr, and only 0.4 to 0.6 of the four highest measured constants, those of Nb₂O₅, SrTa₂O₆, LaLuO₃ and a bismuth borate.", "electronic_dielectric_constant": 3.2, "static_dielectric_constant": 12.5, "mean_born_charges_e": {"Al": 2.73, "O": -2.03, "Y": 3.62}}, "run_times": ["r²SCAN+rVV10 relaxation, perturbation theory with a field and Allen–Feldman sums in our DFT code, 6 runs (100 atoms): 376 to 476 s each on 16 vCPUs (AMD EPYC)."]}